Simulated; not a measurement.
{"formula": "Y3InS", "space_group": "Pnma", "property": "magnetic ground state among collinear orders", "method": {"name": "r²SCAN+rVV10", "program": "dft", "known_error": "On metals with no moment on V to Ni or in an f shell in our tests, it told rightly whether a magnet has a net moment or is an antiferromagnet in 4 of 7, gave moments to 7 of 18 that have no magnetic order, and made weak magnets' moments several times too large. Its competing phases and elements may have used any of our builds. Put on one zero, their energies agreed within 0.13 meV per atom in nine of ten, but about one magnetic run in fifty ended in another state."}, "notes": ["The moments are spins alone, and a site's is that within a sphere whose radius is about 0.4 of its atom's shortest bond.", "A label such as Y1 counts that element's sites, in the structure's order."], "caution": "Some of these results are doubtful; see the notes after them.", "structure": {"cell": {"a": 8.992, "b": 3.91, "c": 14.748}, "sites": [["Y", "4c", 0.03, 0.25, 0.1126], ["Y", "4c", 0.1639, 0.25, 0.5089], ["Y", "4c", 0.293, 0.25, 0.785], ["In", "4c", 0.4293, 0.25, 0.1719], ["S", "4c", 0.1567, 0.25, 0.9459]], "relaxed_in": "r²SCAN+rVV10", "starting_structure": "a calculated one from the Alexandria database"}, "values": {"magnetic_order": "antiferromagnetic", "kind_of_order_is_decided_in_this_method": true, "net_moment_μB_per_formula_unit": 0.0, "site_moments_μB": {"Y1": [0.13, -0.13, 0.11, -0.11], "Y2": [0.12, -0.12, 0.05, -0.05], "Y3": [0.08, -0.08, 0.07, -0.07], "In": [0.04, -0.04, 0.01, -0.01], "S": [0.01, -0.01]}, "list_of_orders": [{"order": "the ground state's order (spins opposed in none of the Y1–Y2 pairs at 3.71 Å, all at 3.74 Å, half of the Y1–Y3 pairs at 3.83 Å, all of the Y1–Y1 pairs at 3.87 Å, none at 3.91 Å, half of the Y1–Y3 pairs at 5.37 Å and all of the Y1–Y2 pairs at 5.42 Å)", "energy_meV_per_magnetic_atom": -5.2}, {"order": "spins opposed in none of the Y1–Y2 pairs at 3.71 Å, all at 3.74 Å, none of the Y1–Y3 pairs at 3.83 Å, all of the Y1–Y1 pairs at 3.87 Å, none at 3.91 Å, all of the Y1–Y3 pairs at 5.37 Å and all of the Y1–Y2 pairs at 5.42 Å", "energy_meV_per_magnetic_atom": -4.2}, {"order": "spins opposed in none of the Y1–Y3 pairs at 3.83 Å, half of the Y1–Y1 pairs at 3.87 Å, none at 3.91 Å and half of the Y1–Y3 pairs at 5.37 Å", "energy_meV_per_magnetic_atom": -3.0}, {"order": "parallel spins", "energy_meV_per_magnetic_atom": 0}]}, "ground_state": {"method": "r²SCAN+rVV10", "program": "dft", "energy_above_hull_meV_per_atom": 10}, "notes_on_the_results": {"notes": ["By their coarse meshes of k-points, the list's energies can be several meV off.", "The crystal lies 10 meV per atom above another structure of this formula, one built by analogy with a form of Zr₃InS, in space group Cmcm.", "Spins are parallel out to 3.71 Å, and opposed in all of the Y1–Y2 pairs at 3.75 Å and in half of the Y1–Y3 pairs at 3.81 Å. The pairs that S bridges at over 140° are Y–S–Y at 5.38 Å (178°), half opposed; and Y–S–Y at 5.42 Å (178°), all opposed. Each spin is spread over several atoms or lies between them. The spin density's absolute value adds up to 1.15 μB per formula unit, and the moments within atomic spheres, without their signs, to 0.32. The state that counts as parallel spins has a net moment of 0.95 μB per formula unit. DFT often gives a metal weak moments that the real one lacks, so this one's may not be real.", "This is the lowest state found from 21 collinear starts. The list's distances and energies, per magnetic atom, are from rougher runs with fewer k-points, on the structure relaxed from parallel spins. With the two compared states relaxed and with the full k-points, this state lies 4.3 meV per magnetic atom below parallel spins. Most of the moment lies outside the spheres of the atoms that count as magnetic, so these energies aren't couplings between those atoms' spins. The list leaves out the starts that lost their opposed spins, or that were compared only on other k-points, and some higher states. On the structure relaxed from parallel spins, this order lies 3.9 meV per magnetic atom below them with the full k-points, and 3.8 below them with a finer mesh. The atoms that count as magnetic here are 5/6 of the Y.", "Another opposed order of its spins, which wasn't relaxed, may lie as low, and would have somewhat different moments and bands."]}}